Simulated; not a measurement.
{"formula": "Li2ZnSnSe4", "space_group": "Pc", "property": "point defect", "of": {"defect": "Tm on Li's site", "site": ["Li", "2a", 0.2534, 0.335, 0.755]}, "method": {"name": "r²SCAN supercell at one k-point, searched from several starting structures in PBEsol, corrected for its size, and set against HSE06's band edges, with the 4f electrons of Tm held in the core, as many as Tm³⁺ has", "program": "VASP 6.6.1, with our DFT code for the band edges and the permittivity, and pydefect 0.10.1 for the correction", "known_error": "This sort of defect wasn't checked systematically, but donors' levels deeper than 0.1 eV were 0.4 eV from measured ones on average, and anion vacancies' 0.6 eV; any level at which the 4f shell of Tm gains or loses an electron is missing, and so is any charge that needs one; formation energies were 0.5 eV off for Schottky and Frenkel pairs, nearly all in halides, and a like calculation of neutral oxygen vacancies was 0.8 eV off."}, "notes": ["The band edges are HSE06's, by our DFT code, 2.6 eV apart. Aligned by the mean electrostatic potential, HSE06's valence-band top lies 0.31 eV below r²SCAN's, and its conduction-band bottom 0.19 eV above r²SCAN's, whose gap is 2.07 eV with the supercell's settings. These values leave out spin–orbit coupling, which narrows the ground state's gap by 0.10 eV. Unless it is said below, a deep level stays put while those edges move, so its depth changes by that edge's shift.", "Only the nearest neighbours are listed, so longer bonds may be left out.", "The remaining notes are on the crystal's structure and ground state.", "The gap in r²SCAN is typically 20 to 30% too narrow, by our tests."], "caution": "Some of these results are doubtful; see the notes after them.", "values": {"stable_charges": null, "transition_levels": null, "formation_energy_with_fermi_level_at_valence_band_top_eV": null, "formation_energy_with_fermi_level_in_mid_gap_eV": null}, "structure": {"cell": {"a": 6.732, "b": 7.068, "c": 10.738, "beta": 128.78}, "sites": [["Li", "2a", 0, 0.1598, 0], ["Li", "2a", 0.2534, 0.335, 0.755], ["Zn", "2a", 0.7475, 0.3249, 0.2509], ["Sn", "2a", 0.4995, 0.1729, 0.5028], ["Se", "2a", 0.1166, 0.1822, 0.4982], ["Se", "2a", 0.382, 0.3277, 0.2515], ["Se", "2a", 0.6275, 0.1673, 0.0086], ["Se", "2a", 0.8689, 0.3455, 0.7507]], "relaxed_in": "r²SCAN", "starting_structure": "a measured one from the Crystallography Open Database"}, "ground_state": {"method": "r²SCAN", "program": "our DFT code", "energy_above_hull_meV_per_atom": 0, "magnetic_order": "none"}, "notes_on_the_results": {"notes": ["Charges from +2 to −4 were calculated, in a supercell of 48 atoms whose images lie 9.8 Å apart. There, at one mean-value k-point, away from Γ, VASP relaxed 30 defect structures with PBEsol, and then, with r²SCAN, the best at each charge that the defect held. A relaxation stops, often at its first step in the second functional, once it is predicted to gain under 4 meV more in the first or 8 meV in the second, and that gain is counted. One that runs out of steps may have up to 50 meV left. The size correction (after Kumagai and Oba) uses a static permittivity of 7.5 to 8.3 by axis. Of two sites it is on the one that is lowest at a charge of +2, by 0.04 eV in PBEsol. Its other charges were started only there, and on another site its levels may differ.", "The defect's levels aren't settled, since at a charge of −4 the whole cell rearranged. Started from the same rearrangement, the perfect supercell gains nothing that matters in PBEsol, so the rearrangement is the defect's own, and reaches too far for this cell.", "The study goes on without counting those runs of the defect, so none of the numbers below is settled. That leaves no calculated state at a charge of −4, though one there may be stable. It may lie far lower, so any formation energy below may be far too high, and any charge beyond those that were calculated is a guess. As the Fermi level rises through the gap, the defect's charge goes from +2 to +1, then 0, then −2. (+2/+1) lies 1.34 eV above the valence-band top and 1.23 eV below the conduction-band bottom: its electron traps itself on and around one Sn (one with 4 Se neighbours). That comes from the closed shell's own orbital, counted from the band edge, which avoids the self-interaction that spreads such a carrier. This level moves with that edge, so HSE06's shift is no part of its depth. In our tests an electron that spreads this far over its neighbours came out up to 1 eV deeper than in HSE06, where that charge often wasn't stable. (+1/0) isn't settled: it comes out 1.86 eV above the valence-band top and 0.72 eV below the conduction-band bottom, but would move towards the trapped electron's level by as much as that one is too deep. The crossing (+2/0) doesn't depend on that, and lies 1.60 eV above the valence-band top. (0/−2) lies 2.24 eV above the valence-band top and 0.34 eV below the conduction-band bottom. It takes more than one electron at once, but there the charge −1 lies 0.03 eV higher, so near that a negative U isn't shown.", "At a charge of +2, it has 5 Se at 2.71 to 2.98 Å, where Li had 4 Se at 2.54 to 2.56 Å, and lies 0.6 Å off the site. At a charge of 0, it has 5 Se at 2.61 to 3.02 Å, where Li had 4 Se at 2.54 to 2.56 Å, and lies 0.9 Å off the site, and one Se atom has moved 1.2 Å towards the defect's site. At a charge of −2, it has 5 Se at 2.62 to 3.14 Å and 1 Sn at 3.17 Å, where Li had 4 Se at 2.54 to 2.56 Å, and lies 1.0 Å off the site, and 2 Se atoms have moved 1.0 to 1.2 Å off their sites. At a charge of +1 the defect has the trapped electron. 28% of its orbital is on one Sn, with 53% in all on four Se nearby. The Sn's 4 bonds to Se, of 2.51 to 2.59 Å, lengthen by between 0.12 and 0.19 Å.", "Formation energy, not settled: 1.88 eV with the Fermi level in mid-gap (−0.70 eV at the valence-band top and 1.83 eV at the conduction-band bottom), under the conditions of growth that favour the defect most, with chemical potentials, counted from the elements at 0 K, of −4.98 eV for Tm and −2.13 eV for Li, in equilibrium with solid ZnSe from the Materials Project, solid SnSe from the Materials Project and solid LiTmSe₂ (structure by analogy). Where the energy is below zero, the defect would form until it had moved the Fermi level. The competing phases have Tm only as trivalent, so a real phase with another valence could raise the defect's least cost.", "At a charge of +1 the defect can capture a hole from the valence-band top, which frees 1.34 eV. Its luminescence isn't settled, since its levels aren't, so these numbers are only for information. The atoms then move, by 4.1 amu^½ Å in mass-weighted distance, and give 0.55 eV to phonons, so the emission peaks at 0.80 eV. Of that relaxation, 0.10 eV is the correction for the cell's size, mostly for the ions' polarisation beyond it. The motion and its forces are only those within the cell. By the forces that set off that motion, the phonons' mean energy is 22 meV, and so the Huang–Rhys factor is 25. That makes the band 0.26 eV wide at half its height in the cold, and 0.41 eV at 300 K. The two states' parabolas cross 0.29 eV up, which is the classical barrier to capture without light. Any error in HSE06's gap passes into these energies.", "At a charge of −4 at least one starting structure didn't settle, or rearranged the whole cell, and is left out. The 4f electrons of Tm are held in the core, so any band edge, level or trapping that they would bring is left out.", "These further numbers aren't settled. A state at a charge of −4 isn't counted, since the whole cell rearranged. If it is counted, then by r²SCAN's own states, at +2, +1, 0, −1, −2, −3 and −4, without the trapped one, the uncounted state at a charge of −4 misses being stable by 0.40 eV."]}, "run_times": {"this_property": ["Our DFT code, r²SCAN single point (16 atoms, 36 k-points): 26 s on 4 vCPUs (Intel Xeon).", "Our DFT code, HSE06 single point with band energies (16 atoms, 36 k-points, bands at 3 k-points): 4.6 min on 16 vCPUs (Intel Xeon).", "Our DFT code, r²SCAN single point with band energies (16 atoms, 54 k-points, bands at 4 k-points): 28 s on 4 vCPUs (Intel Xeon).", "Our DFT code, r²SCAN DFPT Γ-point phonons, permittivity and Born charges with their ground state (16 atoms, 36 k-points, further k-points of its own for the field's response): 2.0 min on 16 vCPUs (AMD EPYC).", "pydefect, finite-size charge corrections, 38 runs: 2 to 3 s each on 4 vCPUs, summing to 80 s.", "Its runs, timed or not, include those on the perfect crystal, and any on an element, but not those behind its hull of competing phases."]}}